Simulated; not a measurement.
{"material": "amorphous Ti₁O₁.₂₂N₀.₅₂ on 4H-SiC", "family": "amorphous insulators on GaN and silicon carbide", "design": {"channel": "4H-SiC", "host": "Ti", "guest": null, "share": 0.1, "nitrogen": 0.3}, "what": "one periodic stack of amorphous Ti₁O₁.₂₂N₀.₅₂ and 4H-SiC(0001), with two interfaces", "formula": "Ti37C120H24N22O53Si120", "method": "Quenched from the melt with the learned potential PET-MAD, and partly relaxed in r²SCAN with the channel's inner planes held. The barriers use this stack's line-up, HSE06 edges for the channel, and dielectric-dependent PBE0 edges for the vibrating glass. The channel is two mirrored halves, whose backs are capped with hydrogen and face each other across a gap.", "check_against_measurements": {"summary": "Barriers for holes were compared with 18 photoemission values from three groups, mostly of simple oxides on GaN. A change of insulator within one group's values was 0.63 eV off, against 1.03 eV for predicting no change, but among the metal oxides alone it was hardly better than predicting no change. Barriers for electrons failed the same check (1.6 eV off, no better than no change), and oxynitrides, the interface's own dipole and the other properties are unchecked.", "properties": {"barrier for holes": {"bar": "missed, with an error in a change of 0.63 eV, where 0.5 was allowed and predicting no change gives 1.03", "least_change_taken_as_resolved": "0.65 eV"}}, "failed": {"barrier for electrons": "an error in a change of 1.63 eV, against a bar of 0.50 and 1.60 for predicting no change"}}, "known_limit": "Against 12 measured cases on GaN and SiC, ten of this method's conduction edges were within about 0.8 eV, as often high as low. MgO's was about 3 eV too low, and that of an oxide of Al and Ti 1.5 eV too high. So a change in the barrier for electrons between insulators was no better than predicting none.", "caveats": ["By our own rule, a cell is partly crystallised if its cations' strongest Bragg peak is over half a perfect crystal's. Glassy ones have 0.15 to 0.4 of it, and some lie between.", "The hybrid's gaps of these glasses can miss those of real films by about 2 eV either way. Silica's is 9.9 eV against a measured 8.9 (Afanas'ev and Stesmans, 2000), and MgO's barriers on GaN are 2.3 eV for holes and 0.1 for electrons, against a measured 1.2 and 2.8 (Supardan and colleagues, 2019)."], "quench_ps": 14.1, "partly_crystallised": false, "strongest_bragg_peak_of_the_cations": 0.323, "barriers_ev": {"electrons": -0.793, "holes": 0.741}, "r2scan_gap_at_one_k_point_ev": 1.765, "largest_force_left_ev_angstrom": 0.093, "structure_from_learned_potential": {"lattice_angstrom": [[9.228, 5.328, 0.0], [-9.228, 5.328, 0.0], [0.0, 0.0, 42.912]], "sites_fractional": [["Si", 0.9988, 0.5032, 0.6383], ["Si", 0.1643, 0.8338, 0.6386], ["Si", 0.0031, 0.0069, 0.638], ["Si", 0.1716, 0.3372, 0.6391], ["Si", 0.3369, 0.6674, 0.6381], ["Si", 0.3321, 0.1679, 0.6388], ["Si", 0.5016, 0.4976, 0.6395], ["Si", 0.6709, 0.8381, 0.6383], ["Si", 0.4954, 0.998, 0.6388], ["Si", 0.6648, 0.3324, 0.6395], ["Si", 0.8339, 0.6711, 0.639], ["Si", 0.8355, 0.1719, 0.6388], ["C", 0.1678, 0.6678, 0.6243], ["C", 0.3311, 0.0008, 0.6242], ["C", 0.1691, 0.1709, 0.6233], ["C", 0.3368, 0.501, 0.6238], ["C", 0.502, 0.8358, 0.6235], ["C", 0.5002, 0.3324, 0.6241], ["C", 0.6665, 0.6675, 0.6247], ["C", 0.8359, 0.0053, 0.6239], ["C", 0.6651, 0.166, 0.6246], ["C", 0.8313, 0.5018, 0.6242], ["C", 0.9993, 0.8364, 0.6239], ["C", 0.0035, 0.3377, 0.6245], ["Si", 0.1668, 0.6667, 0.5801], ["Si", 0.3329, 0.0002, 0.5801], ["Si", 0.1673, 0.1676, 0.5798], ["Si", 0.334, 0.4999, 0.58], ["Si", 0.5004, 0.8339, 0.5799], ["Si", 0.5, 0.3332, 0.5802], ["Si", 0.6663, 0.6664, 0.5803], ["Si", 0.8336, 0.0011, 0.58], ["Si", 0.6661, 0.1663, 0.5804], ["Si", 0.8326, 0.5002, 0.5802], ["Si", 0.9998, 0.8338, 0.58], ["Si", 0.0009, 0.3342, 0.5803], ["C", 0.1667, 0.5, 0.5654], ["C", 0.3333, 0.8333, 0.5654], ["C", 0.1667, 1.0, 0.5654], ["C", 0.3333, 0.3333, 0.5654], ["C", 0.5, 0.6667, 0.5654], ["C", 0.5, 0.1667, 0.5654], ["C", 0.6667, 0.5, 0.5654], ["C", 0.8333, 0.8333, 0.5654], ["C", 0.6667, 1.0, 0.5654], ["C", 0.8333, 0.3333, 0.5654], ["C", 0.0, 0.6667, 0.5654], ["C", 0.0, 0.1667, 0.5654], ["Si", 0.1667, 0.5, 0.5213], ["Si", 0.3333, 0.8333, 0.5213], ["Si", 0.1667, 1.0, 0.5213], ["Si", 0.3333, 0.3333, 0.5213], ["Si", 0.5, 0.6667, 0.5213], ["Si", 0.5, 0.1667, 0.5213], ["Si", 0.6667, 0.5, 0.5213], ["Si", 0.8333, 0.8333, 0.5213], ["Si", 0.6667, 1.0, 0.5213], ["Si", 0.8333, 0.3333, 0.5213], ["Si", 0.0, 0.6667, 0.5213], ["Si", 0.0, 0.1667, 0.5213], ["C", 0.1667, 0.6667, 0.5066], ["C", 0.3333, 0.0, 0.5066], ["C", 0.1667, 0.1667, 0.5066], ["C", 0.3333, 0.5, 0.5066], ["C", 0.5, 0.8333, 0.5066], ["C", 0.5, 0.3333, 0.5066], ["C", 0.6667, 0.6667, 0.5066], ["C", 0.8333, 0.0, 0.5066], ["C", 0.6667, 0.1667, 0.5066], ["C", 0.8333, 0.5, 0.5066], ["C", 0.0, 0.8333, 0.5066], ["C", 0.0, 0.3333, 0.5066], ["Si", 0.1667, 0.6667, 0.4626], ["Si", 0.3333, 0.0, 0.4626], ["Si", 0.1667, 0.1667, 0.4626], ["Si", 0.3333, 0.5, 0.4626], ["Si", 0.5, 0.8333, 0.4626], ["Si", 0.5, 0.3333, 0.4626], ["Si", 0.6667, 0.6667, 0.4626], ["Si", 0.8333, 0.0, 0.4626], ["Si", 0.6667, 0.1667, 0.4626], ["Si", 0.8333, 0.5, 0.4626], ["Si", 0.0, 0.8333, 0.4626], ["Si", 0.0, 0.3333, 0.4626], ["C", 1.0, 0.5, 0.448], ["C", 0.1667, 0.8333, 0.448], ["C", 0.0, 0.0, 0.448], ["C", 0.1667, 0.3333, 0.448], ["C", 0.3333, 0.6667, 0.448], ["C", 0.3333, 0.1667, 0.448], ["C", 0.5, 0.5, 0.448], ["C", 0.6667, 0.8333, 0.448], ["C", 0.5, 1.0, 0.448], ["C", 0.6667, 0.3333, 0.448], ["C", 0.8333, 0.6667, 0.448], ["C", 0.8333, 0.1667, 0.448], ["Si", 1.0, 0.5, 0.4039], ["Si", 0.1667, 0.8333, 0.4039], ["Si", 0.0, 0.0, 0.4039], ["Si", 0.1667, 0.3333, 0.4039], ["Si", 0.3333, 0.6667, 0.4039], ["Si", 0.3333, 0.1667, 0.4039], ["Si", 0.5, 0.5, 0.4039], ["Si", 0.6667, 0.8333, 0.4039], ["Si", 0.5, 1.0, 0.4039], ["Si", 0.6667, 0.3333, 0.4039], ["Si", 0.8333, 0.6667, 0.4039], ["Si", 0.8333, 0.1667, 0.4039], ["C", 0.1667, 0.6667, 0.3892], ["C", 0.3333, 0.0, 0.3892], ["C", 0.1667, 0.1667, 0.3892], ["C", 0.3333, 0.5, 0.3892], ["C", 0.5, 0.8333, 0.3892], ["C", 0.5, 0.3333, 0.3892], ["C", 0.6667, 0.6667, 0.3892], ["C", 0.8333, 0.0, 0.3892], ["C", 0.6667, 0.1667, 0.3892], ["C", 0.8333, 0.5, 0.3892], ["C", 0.0, 0.8333, 0.3892], ["C", 0.0, 0.3333, 0.3892], ["H", 0.1667, 0.6667, 0.3643], ["H", 0.3333, 0.0, 0.3643], ["H", 0.1667, 0.1667, 0.3643], ["H", 0.3333, 0.5, 0.3643], ["H", 0.5, 0.8333, 0.3643], ["H", 0.5, 0.3333, 0.3643], ["H", 0.6667, 0.6667, 0.3643], ["H", 0.8333, 0.0, 0.3643], ["H", 0.6667, 0.1667, 0.3643], ["H", 0.8333, 0.5, 0.3643], ["H", 0.0, 0.8333, 0.3643], ["H", 0.0, 0.3333, 0.3643], ["Si", 0.0008, 0.5073, 0.9987], ["Si", 0.1628, 0.8372, 0.9989], ["Si", 0.0001, 0.0061, 0.0017], ["Si", 0.1675, 0.3379, 0.9986], ["Si", 0.3297, 0.6731, 0.0], ["Si", 0.3309, 0.1691, 0.001], ["Si", 0.4975, 0.5028, 0.0015], ["Si", 0.6645, 0.8386, 0.0], ["Si", 0.4996, 0.0082, 0.9995], ["Si", 0.6673, 0.3379, 0.9997], ["Si", 0.8309, 0.6734, 0.999], ["Si", 0.8403, 0.1764, 0.9977], ["C", 0.1647, 0.6722, 0.0149], ["C", 0.3308, 0.0022, 0.0146], ["C", 0.1669, 0.1726, 0.0151], ["C", 0.3316, 0.5047, 0.0139], ["C", 0.4985, 0.8392, 0.0138], ["C", 0.4994, 0.3366, 0.0148], ["C", 0.6643, 0.6705, 0.0148], ["C", 0.8319, 0.0053, 0.014], ["C", 0.6703, 0.1721, 0.0137], ["C", 0.8326, 0.5059, 0.0134], ["C", 0.9978, 0.8373, 0.0147], ["C", 0.0035, 0.3412, 0.0139], ["Si", 0.1662, 0.6676, 0.0585], ["Si", 0.3326, 0.9998, 0.0586], ["Si", 0.1667, 0.1679, 0.0589], ["Si", 0.3324, 0.5005, 0.0585], ["Si", 0.4997, 0.8346, 0.0584], ["Si", 0.5002, 0.3338, 0.0589], ["Si", 0.6666, 0.6673, 0.0588], ["Si", 0.8328, 0.0011, 0.0584], ["Si", 0.6678, 0.1677, 0.0581], ["Si", 0.8334, 0.501, 0.0581], ["Si", 0.9997, 0.8335, 0.0586], ["Si", 0.0007, 0.3347, 0.0581], ["C", 0.1667, 0.5, 0.0732], ["C", 0.3333, 0.8333, 0.0732], ["C", 0.1667, 1.0, 0.0732], ["C", 0.3333, 0.3333, 0.0732], ["C", 0.5, 0.6667, 0.0732], ["C", 0.5, 0.1667, 0.0732], ["C", 0.6667, 0.5, 0.0732], ["C", 0.8333, 0.8333, 0.0732], ["C", 0.6667, 1.0, 0.0732], ["C", 0.8333, 0.3333, 0.0732], ["C", 0.0, 0.6667, 0.0732], ["C", 0.0, 0.1667, 0.0732], ["Si", 0.1667, 0.5, 0.1173], ["Si", 0.3333, 0.8333, 0.1173], ["Si", 0.1667, 1.0, 0.1173], ["Si", 0.3333, 0.3333, 0.1173], ["Si", 0.5, 0.6667, 0.1173], ["Si", 0.5, 0.1667, 0.1173], ["Si", 0.6667, 0.5, 0.1173], ["Si", 0.8333, 0.8333, 0.1173], ["Si", 0.6667, 1.0, 0.1173], ["Si", 0.8333, 0.3333, 0.1173], ["Si", 0.0, 0.6667, 0.1173], ["Si", 0.0, 0.1667, 0.1173], ["C", 0.1667, 0.6667, 0.132], ["C", 0.3333, 0.0, 0.132], ["C", 0.1667, 0.1667, 0.132], ["C", 0.3333, 0.5, 0.132], ["C", 0.5, 0.8333, 0.132], ["C", 0.5, 0.3333, 0.132], ["C", 0.6667, 0.6667, 0.132], ["C", 0.8333, 0.0, 0.132], ["C", 0.6667, 0.1667, 0.132], ["C", 0.8333, 0.5, 0.132], ["C", 0.0, 0.8333, 0.132], ["C", 0.0, 0.3333, 0.132], ["Si", 0.1667, 0.6667, 0.176], ["Si", 0.3333, 0.0, 0.176], ["Si", 0.1667, 0.1667, 0.176], ["Si", 0.3333, 0.5, 0.176], ["Si", 0.5, 0.8333, 0.176], ["Si", 0.5, 0.3333, 0.176], ["Si", 0.6667, 0.6667, 0.176], ["Si", 0.8333, 0.0, 0.176], ["Si", 0.6667, 0.1667, 0.176], ["Si", 0.8333, 0.5, 0.176], ["Si", 0.0, 0.8333, 0.176], ["Si", 0.0, 0.3333, 0.176], ["C", 1.0, 0.5, 0.1906], ["C", 0.1667, 0.8333, 0.1906], ["C", 0.0, 0.0, 0.1906], ["C", 0.1667, 0.3333, 0.1906], ["C", 0.3333, 0.6667, 0.1906], ["C", 0.3333, 0.1667, 0.1906], ["C", 0.5, 0.5, 0.1906], ["C", 0.6667, 0.8333, 0.1906], ["C", 0.5, 1.0, 0.1906], ["C", 0.6667, 0.3333, 0.1906], ["C", 0.8333, 0.6667, 0.1906], ["C", 0.8333, 0.1667, 0.1906], ["Si", 1.0, 0.5, 0.2347], ["Si", 0.1667, 0.8333, 0.2347], ["Si", 0.0, 0.0, 0.2347], ["Si", 0.1667, 0.3333, 0.2347], ["Si", 0.3333, 0.6667, 0.2347], ["Si", 0.3333, 0.1667, 0.2347], ["Si", 0.5, 0.5, 0.2347], ["Si", 0.6667, 0.8333, 0.2347], ["Si", 0.5, 1.0, 0.2347], ["Si", 0.6667, 0.3333, 0.2347], ["Si", 0.8333, 0.6667, 0.2347], ["Si", 0.8333, 0.1667, 0.2347], ["C", 0.1667, 0.6667, 0.2494], ["C", 0.3333, 0.0, 0.2494], ["C", 0.1667, 0.1667, 0.2494], ["C", 0.3333, 0.5, 0.2494], ["C", 0.5, 0.8333, 0.2494], ["C", 0.5, 0.3333, 0.2494], ["C", 0.6667, 0.6667, 0.2494], ["C", 0.8333, 0.0, 0.2494], ["C", 0.6667, 0.1667, 0.2494], ["C", 0.8333, 0.5, 0.2494], ["C", 0.0, 0.8333, 0.2494], ["C", 0.0, 0.3333, 0.2494], ["H", 0.1667, 0.6667, 0.2743], ["H", 0.3333, 0.0, 0.2743], ["H", 0.1667, 0.1667, 0.2743], ["H", 0.3333, 0.5, 0.2743], ["H", 0.5, 0.8333, 0.2743], ["H", 0.5, 0.3333, 0.2743], ["H", 0.6667, 0.6667, 0.2743], ["H", 0.8333, 0.0, 0.2743], ["H", 0.6667, 0.1667, 0.2743], ["H", 0.8333, 0.5, 0.2743], ["H", 0.0, 0.8333, 0.2743], ["H", 0.0, 0.3333, 0.2743], ["O", 0.5462, 0.6105, 0.8403], ["Ti", 0.9903, 0.8437, 0.9372], ["Ti", 0.0075, 0.4457, 0.8204], ["O", 0.0756, 0.63, 0.8444], ["Ti", 0.4536, 0.2487, 0.8728], ["N", 0.8182, 0.6917, 0.9586], ["O", 0.4946, 0.5078, 0.9623], ["Ti", 0.8365, 0.1126, 0.8639], ["O", 0.1526, 0.7451, 0.7322], ["O", 0.0182, 0.0326, 0.6755], ["O", 0.5717, 0.7602, 0.7921], ["O", 0.7385, 0.1893, 0.7356], ["Ti", 0.1578, 0.2925, 0.8587], ["O", 0.9612, 0.9807, 0.9092], ["Ti", 0.018, 0.7535, 0.8207], ["N", 0.5408, 0.6819, 0.7241], ["O", 0.0551, 0.3858, 0.7813], ["Ti", 0.6351, 0.2324, 0.8243], ["O", 0.6017, 0.9108, 0.8955], ["N", 0.357, 0.6635, 0.6777], ["O", 0.6385, 0.4061, 0.739], ["O", 0.1051, 0.5218, 0.9053], ["Ti", 0.478, 0.0461, 0.762], ["Ti", 0.814, 0.5977, 0.8844], ["O", 0.019, 0.1007, 0.8552], ["O", 0.7696, 0.8889, 0.8505], ["O", 0.4234, 0.0871, 0.845], ["Ti", 0.5572, 0.7318, 0.8781], ["N", 0.6601, 0.325, 0.6799], ["O", 0.4411, 0.1272, 0.7272], ["O", 0.6868, 0.5682, 0.7933], ["Ti", 0.9609, 0.9031, 0.8683], ["N", 0.8093, 0.3666, 0.8008], ["N", 0.325, 0.2763, 0.8441], ["N", 0.6156, 0.3793, 0.8506], ["Ti", 0.8126, 0.3179, 0.7024], ["O", 0.3379, 0.172, 0.9628], ["N", 0.2908, 0.808, 0.8992], ["O", 0.491, 0.1211, 0.9015], ["O", 0.0614, 0.1948, 0.7369], ["Ti", 0.2754, 0.0892, 0.8156], ["O", 0.3716, 0.4573, 0.7914], ["N", 0.1441, 0.8289, 0.9584], ["O", 0.8426, 0.9163, 0.735], ["N", 0.4209, 0.7728, 0.8516], ["O", 0.3144, 0.9847, 0.7846], ["Ti", 0.7346, 0.7565, 0.8149], ["Ti", 0.6463, 0.6735, 0.9418], ["O", 0.4999, 0.4779, 0.678], ["Ti", 0.2228, 0.6493, 0.8731], ["O", 0.6556, 0.3281, 0.9612], ["Ti", 0.7451, 0.7654, 0.7107], ["Ti", 0.4655, 0.9483, 0.8787], ["O", 0.8444, 0.1997, 0.6765], ["O", 0.192, 0.3423, 0.6774], ["O", 0.6535, 0.8271, 0.9615], ["Ti", 0.1808, 0.6891, 0.9377], ["Ti", 0.9751, 0.025, 0.7672], ["O", 0.1759, 0.2935, 0.9016], ["Ti", 0.5108, 0.3125, 0.7083], ["Ti", 0.1526, 0.1531, 0.7042], ["N", 0.8527, 0.7027, 0.8446], ["Ti", 0.7997, 0.5298, 0.7639], ["N", 0.15, 0.822, 0.6782], ["Ti", 0.9878, 0.6589, 0.7045], ["Ti", 0.3575, 0.5149, 0.7032], ["O", 0.169, 0.154, 0.7865], ["Ti", 0.4432, 0.7171, 0.7579], ["Ti", 0.5131, 0.8325, 0.6966], ["O", 0.1783, 0.3292, 0.9597], ["O", 0.3276, 0.169, 0.6774], ["O", 0.8405, 0.6842, 0.6776], ["N", 0.879, 0.198, 0.9583], ["N", 0.4468, 0.879, 0.7379], ["O", 0.0039, 0.6312, 0.7859], ["O", 0.9781, 0.5054, 0.6766], ["N", 0.1231, 0.9357, 0.8386], ["N", 0.6849, 0.8509, 0.6781], ["Ti", 0.2696, 0.9282, 0.7111], ["O", 0.3164, 0.6777, 0.9619], ["O", 0.1573, 0.0065, 0.7254], ["Ti", 0.8255, 0.2289, 0.7738], ["O", 0.6707, 0.1158, 0.8523], ["O", 0.4959, 0.0313, 0.9617], ["O", 0.9099, 0.8502, 0.7928], ["O", 0.4952, 0.2617, 0.7965], ["Ti", 0.2282, 0.3467, 0.7625], ["Ti", 0.924, 0.3887, 0.9259], ["N", 0.2579, 0.5283, 0.7392], ["N", 0.0045, 0.5169, 0.9589], ["O", 0.0084, 0.0153, 0.9634], ["O", 0.8727, 0.0898, 0.7862], ["O", 0.4732, 0.9742, 0.677], ["N", 0.4227, 0.5923, 0.9056], ["O", 0.8572, 0.6769, 0.7344], ["O", 0.3363, 0.3306, 0.7276], ["O", 0.2892, 0.6726, 0.789], ["O", 0.8964, 0.2023, 0.9018], ["Ti", 0.0023, 0.1603, 0.9352], ["O", 0.8138, 0.4401, 0.9032], ["Ti", 0.3443, 0.4182, 0.9259], ["Ti", 0.4936, 0.1832, 0.9417], ["Ti", 0.3926, 0.6391, 0.8201], ["N", 0.9618, 0.2916, 0.8439], ["N", 0.9812, 0.7561, 0.8985], ["O", 0.4509, 0.3347, 0.9121], ["O", 0.6971, 0.6773, 0.8994], ["Ti", 0.5076, 0.4186, 0.817], ["Ti", 0.1108, 0.573, 0.7563], ["N", 0.9321, 0.4777, 0.734], ["O", 0.6286, 0.1006, 0.7902], ["O", 0.2276, 0.4935, 0.8426]]}, "structure_after_r2scan": {"lattice_angstrom": [[9.228, 5.328, 0.0], [-9.228, 5.328, 0.0], [0.0, 0.0, 42.912]], "sites_fractional": [["Si", 0.9981, 0.4997, 0.638], ["Si", 0.1637, 0.8308, 0.6385], ["Si", 0.0033, 0.0041, 0.6381], ["Si", 0.171, 0.3338, 0.6392], ["Si", 0.3361, 0.6638, 0.6383], ["Si", 0.3324, 0.1652, 0.6386], ["Si", 0.502, 0.4949, 0.639], ["Si", 0.6711, 0.8357, 0.6382], ["Si", 0.4943, 0.9947, 0.639], ["Si", 0.6646, 0.3289, 0.6395], ["Si", 0.8341, 0.6683, 0.6386], ["Si", 0.8349, 0.1687, 0.6387], ["C", 0.1673, 0.6649, 0.6244], ["C", 0.3311, 0.9983, 0.6243], ["C", 0.169, 0.1681, 0.6234], ["C", 0.3362, 0.4981, 0.6239], ["C", 0.5013, 0.833, 0.6238], ["C", 0.5002, 0.3299, 0.624], ["C", 0.6666, 0.6652, 0.6246], ["C", 0.8362, 0.003, 0.624], ["C", 0.6644, 0.1626, 0.6247], ["C", 0.8312, 0.4991, 0.6243], ["C", 0.9993, 0.8342, 0.6239], ["C", 0.003, 0.3348, 0.6246], ["Si", 0.1668, 0.6662, 0.5801], ["Si", 0.3328, 0.9997, 0.5801], ["Si", 0.1673, 0.1672, 0.5798], ["Si", 0.3338, 0.4994, 0.58], ["Si", 0.5004, 0.8334, 0.58], ["Si", 0.5, 0.3326, 0.58], ["Si", 0.6664, 0.6661, 0.5802], ["Si", 0.8338, 0.0008, 0.58], ["Si", 0.6658, 0.1656, 0.5804], ["Si", 0.8324, 0.4997, 0.5801], ["Si", 0.9999, 0.8336, 0.58], ["Si", 0.0009, 0.3337, 0.5802], ["C", 0.1667, 0.5, 0.5654], ["C", 0.3333, 0.8333, 0.5654], ["C", 0.1667, 1.0, 0.5654], ["C", 0.3333, 0.3333, 0.5654], ["C", 0.5, 0.6667, 0.5654], ["C", 0.5, 0.1667, 0.5654], ["C", 0.6667, 0.5, 0.5654], ["C", 0.8333, 0.8333, 0.5654], ["C", 0.6667, 1.0, 0.5654], ["C", 0.8333, 0.3333, 0.5654], ["C", 0.0, 0.6667, 0.5654], ["C", 0.0, 0.1667, 0.5654], ["Si", 0.1667, 0.5, 0.5213], ["Si", 0.3333, 0.8333, 0.5213], ["Si", 0.1667, 1.0, 0.5213], ["Si", 0.3333, 0.3333, 0.5213], ["Si", 0.5, 0.6667, 0.5213], ["Si", 0.5, 0.1667, 0.5213], ["Si", 0.6667, 0.5, 0.5213], ["Si", 0.8333, 0.8333, 0.5213], ["Si", 0.6667, 1.0, 0.5213], ["Si", 0.8333, 0.3333, 0.5213], ["Si", 0.0, 0.6667, 0.5213], ["Si", 0.0, 0.1667, 0.5213], ["C", 0.1667, 0.6667, 0.5066], ["C", 0.3333, 0.0, 0.5066], ["C", 0.1667, 0.1667, 0.5066], ["C", 0.3333, 0.5, 0.5066], ["C", 0.5, 0.8333, 0.5066], ["C", 0.5, 0.3333, 0.5066], ["C", 0.6667, 0.6667, 0.5066], ["C", 0.8333, 0.0, 0.5066], ["C", 0.6667, 0.1667, 0.5066], ["C", 0.8333, 0.5, 0.5066], ["C", 0.0, 0.8333, 0.5066], ["C", 0.0, 0.3333, 0.5066], ["Si", 0.1667, 0.6667, 0.4626], ["Si", 0.3333, 0.0, 0.4626], ["Si", 0.1667, 0.1667, 0.4626], ["Si", 0.3333, 0.5, 0.4626], ["Si", 0.5, 0.8333, 0.4626], ["Si", 0.5, 0.3333, 0.4626], ["Si", 0.6667, 0.6667, 0.4626], ["Si", 0.8333, 0.0, 0.4626], ["Si", 0.6667, 0.1667, 0.4626], ["Si", 0.8333, 0.5, 0.4626], ["Si", 0.0, 0.8333, 0.4626], ["Si", 0.0, 0.3333, 0.4626], ["C", 1.0, 0.5, 0.448], ["C", 0.1667, 0.8333, 0.448], ["C", 0.0, 0.0, 0.448], ["C", 0.1667, 0.3333, 0.448], ["C", 0.3333, 0.6667, 0.448], ["C", 0.3333, 0.1667, 0.448], ["C", 0.5, 0.5, 0.448], ["C", 0.6667, 0.8333, 0.448], ["C", 0.5, 1.0, 0.448], ["C", 0.6667, 0.3333, 0.448], ["C", 0.8333, 0.6667, 0.448], ["C", 0.8333, 0.1667, 0.448], ["Si", 1.0, 0.5, 0.4039], ["Si", 0.1667, 0.8333, 0.4039], ["Si", 0.0, 0.0, 0.4039], ["Si", 0.1667, 0.3333, 0.4039], ["Si", 0.3333, 0.6667, 0.4039], ["Si", 0.3333, 0.1667, 0.4039], ["Si", 0.5, 0.5, 0.4039], ["Si", 0.6667, 0.8333, 0.4039], ["Si", 0.5, 1.0, 0.4039], ["Si", 0.6667, 0.3333, 0.4039], ["Si", 0.8333, 0.6667, 0.4039], ["Si", 0.8333, 0.1667, 0.4039], ["C", 0.1667, 0.6667, 0.3892], ["C", 0.3333, 0.0, 0.3892], ["C", 0.1667, 0.1667, 0.3892], ["C", 0.3333, 0.5, 0.3892], ["C", 0.5, 0.8333, 0.3892], ["C", 0.5, 0.3333, 0.3892], ["C", 0.6667, 0.6667, 0.3892], ["C", 0.8333, 0.0, 0.3892], ["C", 0.6667, 0.1667, 0.3892], ["C", 0.8333, 0.5, 0.3892], ["C", 0.0, 0.8333, 0.3892], ["C", 0.0, 0.3333, 0.3892], ["H", 0.1667, 0.6667, 0.3643], ["H", 0.3333, 0.0, 0.3643], ["H", 0.1667, 0.1667, 0.3643], ["H", 0.3333, 0.5, 0.3643], ["H", 0.5, 0.8333, 0.3643], ["H", 0.5, 0.3333, 0.3643], ["H", 0.6667, 0.6667, 0.3643], ["H", 0.8333, 0.0, 0.3643], ["H", 0.6667, 0.1667, 0.3643], ["H", 0.8333, 0.5, 0.3643], ["H", 0.0, 0.8333, 0.3643], ["H", 0.0, 0.3333, 0.3643], ["Si", 0.999, 0.5008, 0.9995], ["Si", 0.164, 0.8323, 0.9993], ["Si", 0.9999, 1.0, 0.002], ["Si", 0.1677, 0.332, 0.9984], ["Si", 0.3292, 0.6675, 0.0001], ["Si", 0.3313, 0.1643, 0.0009], ["Si", 0.4962, 0.4974, 0.0012], ["Si", 0.6642, 0.8342, 0.0002], ["Si", 0.4996, 0.0029, 0.0001], ["Si", 0.6657, 0.3318, 0.9998], ["Si", 0.8313, 0.6679, 0.0004], ["Si", 0.8412, 0.171, 0.998], ["C", 0.1644, 0.6672, 0.0151], ["C", 0.3311, 0.9985, 0.0149], ["C", 0.1667, 0.1675, 0.015], ["C", 0.3313, 0.5, 0.0138], ["C", 0.498, 0.8344, 0.0139], ["C", 0.499, 0.3326, 0.0147], ["C", 0.6632, 0.6658, 0.0148], ["C", 0.8322, 0.0004, 0.0142], ["C", 0.6705, 0.1676, 0.0139], ["C", 0.8312, 0.5001, 0.0139], ["C", 0.9988, 0.833, 0.0152], ["C", 0.0038, 0.3362, 0.0141], ["Si", 0.1661, 0.6668, 0.0586], ["Si", 0.3324, 0.9991, 0.0586], ["Si", 0.1668, 0.1671, 0.0588], ["Si", 0.3322, 0.4996, 0.0584], ["Si", 0.4995, 0.8337, 0.0584], ["Si", 0.5, 0.3332, 0.0587], ["Si", 0.666, 0.6663, 0.0588], ["Si", 0.8327, 0.0003, 0.0584], ["Si", 0.668, 0.1669, 0.0581], ["Si", 0.8329, 0.4998, 0.0583], ["Si", 1.0, 0.833, 0.0589], ["Si", 0.0009, 0.3339, 0.0582], ["C", 0.1667, 0.5, 0.0732], ["C", 0.3333, 0.8333, 0.0732], ["C", 0.1667, 1.0, 0.0732], ["C", 0.3333, 0.3333, 0.0732], ["C", 0.5, 0.6667, 0.0732], ["C", 0.5, 0.1667, 0.0732], ["C", 0.6667, 0.5, 0.0732], ["C", 0.8333, 0.8333, 0.0732], ["C", 0.6667, 1.0, 0.0732], ["C", 0.8333, 0.3333, 0.0732], ["C", 0.0, 0.6667, 0.0732], ["C", 0.0, 0.1667, 0.0732], ["Si", 0.1667, 0.5, 0.1173], ["Si", 0.3333, 0.8333, 0.1173], ["Si", 0.1667, 1.0, 0.1173], ["Si", 0.3333, 0.3333, 0.1173], ["Si", 0.5, 0.6667, 0.1173], ["Si", 0.5, 0.1667, 0.1173], ["Si", 0.6667, 0.5, 0.1173], ["Si", 0.8333, 0.8333, 0.1173], ["Si", 0.6667, 1.0, 0.1173], ["Si", 0.8333, 0.3333, 0.1173], ["Si", 0.0, 0.6667, 0.1173], ["Si", 0.0, 0.1667, 0.1173], ["C", 0.1667, 0.6667, 0.132], ["C", 0.3333, 0.0, 0.132], ["C", 0.1667, 0.1667, 0.132], ["C", 0.3333, 0.5, 0.132], ["C", 0.5, 0.8333, 0.132], ["C", 0.5, 0.3333, 0.132], ["C", 0.6667, 0.6667, 0.132], ["C", 0.8333, 0.0, 0.132], ["C", 0.6667, 0.1667, 0.132], ["C", 0.8333, 0.5, 0.132], ["C", 0.0, 0.8333, 0.132], ["C", 0.0, 0.3333, 0.132], ["Si", 0.1667, 0.6667, 0.176], ["Si", 0.3333, 0.0, 0.176], ["Si", 0.1667, 0.1667, 0.176], ["Si", 0.3333, 0.5, 0.176], ["Si", 0.5, 0.8333, 0.176], ["Si", 0.5, 0.3333, 0.176], ["Si", 0.6667, 0.6667, 0.176], ["Si", 0.8333, 0.0, 0.176], ["Si", 0.6667, 0.1667, 0.176], ["Si", 0.8333, 0.5, 0.176], ["Si", 0.0, 0.8333, 0.176], ["Si", 0.0, 0.3333, 0.176], ["C", 1.0, 0.5, 0.1906], ["C", 0.1667, 0.8333, 0.1906], ["C", 0.0, 0.0, 0.1906], ["C", 0.1667, 0.3333, 0.1906], ["C", 0.3333, 0.6667, 0.1906], ["C", 0.3333, 0.1667, 0.1906], ["C", 0.5, 0.5, 0.1906], ["C", 0.6667, 0.8333, 0.1906], ["C", 0.5, 1.0, 0.1906], ["C", 0.6667, 0.3333, 0.1906], ["C", 0.8333, 0.6667, 0.1906], ["C", 0.8333, 0.1667, 0.1906], ["Si", 1.0, 0.5, 0.2347], ["Si", 0.1667, 0.8333, 0.2347], ["Si", 0.0, 0.0, 0.2347], ["Si", 0.1667, 0.3333, 0.2347], ["Si", 0.3333, 0.6667, 0.2347], ["Si", 0.3333, 0.1667, 0.2347], ["Si", 0.5, 0.5, 0.2347], ["Si", 0.6667, 0.8333, 0.2347], ["Si", 0.5, 1.0, 0.2347], ["Si", 0.6667, 0.3333, 0.2347], ["Si", 0.8333, 0.6667, 0.2347], ["Si", 0.8333, 0.1667, 0.2347], ["C", 0.1667, 0.6667, 0.2494], ["C", 0.3333, 0.0, 0.2494], ["C", 0.1667, 0.1667, 0.2494], ["C", 0.3333, 0.5, 0.2494], ["C", 0.5, 0.8333, 0.2494], ["C", 0.5, 0.3333, 0.2494], ["C", 0.6667, 0.6667, 0.2494], ["C", 0.8333, 0.0, 0.2494], ["C", 0.6667, 0.1667, 0.2494], ["C", 0.8333, 0.5, 0.2494], ["C", 0.0, 0.8333, 0.2494], ["C", 0.0, 0.3333, 0.2494], ["H", 0.1667, 0.6667, 0.2743], ["H", 0.3333, 0.0, 0.2743], ["H", 0.1667, 0.1667, 0.2743], ["H", 0.3333, 0.5, 0.2743], ["H", 0.5, 0.8333, 0.2743], ["H", 0.5, 0.3333, 0.2743], ["H", 0.6667, 0.6667, 0.2743], ["H", 0.8333, 0.0, 0.2743], ["H", 0.6667, 0.1667, 0.2743], ["H", 0.8333, 0.5, 0.2743], ["H", 0.0, 0.8333, 0.2743], ["H", 0.0, 0.3333, 0.2743], ["O", 0.5405, 0.5748, 0.84], ["Ti", 0.9898, 0.8235, 0.9371], ["Ti", 0.0174, 0.4046, 0.8224], ["O", 0.0757, 0.5785, 0.8475], ["Ti", 0.4503, 0.2129, 0.8721], ["N", 0.8204, 0.6807, 0.9601], ["O", 0.4938, 0.5005, 0.9616], ["Ti", 0.8392, 0.0708, 0.8649], ["O", 0.1571, 0.7356, 0.7322], ["O", 0.0185, 0.0258, 0.6759], ["O", 0.5702, 0.7303, 0.7923], ["O", 0.7467, 0.1892, 0.7367], ["Ti", 0.1587, 0.2533, 0.8585], ["O", 0.9594, 0.9503, 0.9095], ["Ti", 0.0198, 0.696, 0.8263], ["N", 0.5413, 0.6748, 0.7235], ["O", 0.0596, 0.3685, 0.78], ["Ti", 0.6376, 0.1944, 0.8257], ["O", 0.5933, 0.8722, 0.8966], ["N", 0.3561, 0.6596, 0.6781], ["O", 0.64, 0.3981, 0.7385], ["O", 0.0961, 0.4842, 0.9078], ["Ti", 0.4788, 0.0395, 0.7635], ["Ti", 0.8002, 0.5592, 0.8865], ["O", 0.0213, 0.0584, 0.8559], ["O", 0.7648, 0.8489, 0.8529], ["O", 0.4248, 0.0486, 0.8459], ["Ti", 0.5566, 0.7024, 0.8766], ["N", 0.66, 0.3181, 0.68], ["O", 0.4428, 0.1188, 0.7273], ["O", 0.6837, 0.534, 0.7943], ["Ti", 0.9596, 0.8629, 0.8684], ["N", 0.819, 0.3274, 0.8061], ["N", 0.3213, 0.2329, 0.8431], ["N", 0.6099, 0.3429, 0.8498], ["Ti", 0.812, 0.3109, 0.7022], ["O", 0.3394, 0.1649, 0.9626], ["N", 0.2873, 0.7708, 0.8996], ["O", 0.4821, 0.0881, 0.9025], ["O", 0.0708, 0.1795, 0.7391], ["Ti", 0.2645, 0.0431, 0.8161], ["O", 0.365, 0.4196, 0.7914], ["N", 0.1462, 0.8178, 0.9588], ["O", 0.8445, 0.9047, 0.7341], ["N", 0.421, 0.7405, 0.8515], ["O", 0.3147, 0.9491, 0.7851], ["Ti", 0.7285, 0.7156, 0.8147], ["Ti", 0.6539, 0.6654, 0.9437], ["O", 0.5021, 0.4752, 0.6775], ["Ti", 0.2401, 0.6009, 0.8784], ["O", 0.653, 0.3174, 0.9614], ["Ti", 0.7453, 0.7596, 0.709], ["Ti", 0.4593, 0.913, 0.8792], ["O", 0.8425, 0.1928, 0.6767], ["O", 0.1921, 0.3371, 0.6775], ["O", 0.6554, 0.8203, 0.9618], ["Ti", 0.1721, 0.6704, 0.9384], ["Ti", 0.9761, 0.9976, 0.7683], ["O", 0.1711, 0.2543, 0.9023], ["Ti", 0.5085, 0.3019, 0.7083], ["Ti", 0.1567, 0.1443, 0.7042], ["N", 0.8489, 0.6624, 0.8462], ["Ti", 0.8062, 0.5262, 0.7607], ["N", 0.151, 0.8155, 0.6784], ["Ti", 0.9927, 0.6542, 0.7033], ["Ti", 0.3616, 0.5113, 0.7018], ["O", 0.1547, 0.0891, 0.7894], ["Ti", 0.4489, 0.7109, 0.758], ["Ti", 0.514, 0.8289, 0.6968], ["O", 0.1788, 0.3184, 0.9595], ["O", 0.3297, 0.1645, 0.6773], ["O", 0.8415, 0.6782, 0.6774], ["N", 0.8823, 0.1893, 0.9585], ["N", 0.4531, 0.8725, 0.7382], ["O", 0.0001, 0.6117, 0.7864], ["O", 0.9783, 0.4996, 0.6767], ["N", 0.1195, 0.8858, 0.8405], ["N", 0.6847, 0.8483, 0.678], ["Ti", 0.2745, 0.9194, 0.7109], ["O", 0.3123, 0.6663, 0.962], ["O", 0.1623, 0.9966, 0.7252], ["Ti", 0.8251, 0.1998, 0.7752], ["O", 0.6783, 0.0839, 0.8531], ["O", 0.4954, 0.0218, 0.9624], ["O", 0.8896, 0.8207, 0.7922], ["O", 0.4965, 0.2233, 0.795], ["Ti", 0.2274, 0.3481, 0.7599], ["Ti", 0.92, 0.3648, 0.9286], ["N", 0.2606, 0.5199, 0.7388], ["N", 0.9965, 0.5038, 0.9595], ["O", 0.0061, 0.001, 0.9637], ["O", 0.8791, 0.0695, 0.7877], ["O", 0.4681, 0.9676, 0.6774], ["N", 0.3905, 0.5532, 0.9007], ["O", 0.8618, 0.6729, 0.7337], ["O", 0.3392, 0.3249, 0.7261], ["O", 0.2912, 0.6508, 0.7894], ["O", 0.8899, 0.1619, 0.9023], ["Ti", 1.0, 0.1383, 0.935], ["O", 0.801, 0.4027, 0.9039], ["Ti", 0.3398, 0.3907, 0.9248], ["Ti", 0.4928, 0.17, 0.9413], ["Ti", 0.3912, 0.6062, 0.8194], ["N", 0.9743, 0.2494, 0.8454], ["N", 0.9718, 0.7177, 0.9008], ["O", 0.4515, 0.3121, 0.9108], ["O", 0.68, 0.6377, 0.9017], ["Ti", 0.5041, 0.3777, 0.8151], ["Ti", 0.1108, 0.5656, 0.7566], ["N", 0.9344, 0.4747, 0.734], ["O", 0.6285, 0.0702, 0.7903], ["O", 0.2312, 0.4555, 0.8419]]}, "definitions": "The barrier for holes is the channel's valence edge less the insulator's, and that for electrons is the insulator's conduction edge less the channel's. By our own rule, the glass's valence edge passes over one filled level for every 20 anions, which in oxides usually puts it 0.2 to 0.7 eV under the highest, and with nitrogen can put it further. Its conduction edge passes over up to as many empty levels that are spread over fewer than ten atoms.", "run_times": ["r²SCAN and HSE06 on the channel's crystal (8 atoms): 8 s on 16 vCPUs (Intel Xeon).", "melt, quench and vibrations of the glass with PET-MAD, 6 runs (107 atoms): 1,959 to 2,448 s each on 4 vCPUs (AMD EPYC).", "r²SCAN relaxation of the glass in the DFT code, 6 runs (107 atoms): 174 to 356 s each on 16 vCPUs (AMD EPYC).", "levels of the glass in the DFT code, once with HSE06 and twice with dielectric-dependent PBE0, 6 runs (107 atoms): 289 to 565 s each on 16 vCPUs (AMD EPYC).", "melt and quench of the insulator on the channel with PET-MAD, 10 runs (280 atoms): 668 to 1,707 s each on 16 vCPUs (AMD EPYC, Intel Xeon).", "r²SCAN relaxation of the stack in the DFT code, 10 runs (376 atoms): 231 to 382 s each on 16 vCPUs (AMD EPYC, Intel Xeon)."]}